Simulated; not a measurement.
{"formula": "Ga2O3", "space_group": "Pna2_1", "property": "Seebeck coefficient against doping and temperature", "of": {"carriers": "electrons"}, "method": {"name": "Boltzmann equation at a constant relaxation time, on HSE06's bands with spin–orbit coupling, as our own script fitted them to its levels and r²SCAN's", "program": "The DFT code and BoltzTraP2 26.3.1", "known_error": "In our only tests with gaps over 1 eV in r²SCAN, on three oxides and TiCoSb, whose gaps reach 2.2 eV, it fell short of all 14 measured coefficients, typically by a third. Our checks add no k-points between the lines that a note describes, so a value can occasionally be off by several times what they show, above all where many bands cross near an edge, as in a supercell."}, "notes": ["Each mass is that of one parabolic band with as many electrons and the same conductivity or Seebeck coefficient.", "The values without an axis are for grains of all orientations side by side.", "While one sign of carrier conducts, the coefficient depends on how the relaxation time changes with energy, and not on its length. The second set of values has scattering in proportion to the density of states, which in doped crystals missed measurements by more, nearly always falling short, and sometimes had the wrong sign.", "The highest power factor is sought among the dopings of 10¹⁷ to 10²¹ per cm³ that give the coefficient the carriers' own sign, and leave the Fermi level within 0.5 eV of the gap.", "Doping only moves the Fermi level in the static crystal's bands, which is crude at 10²¹ per cm³. Phonon drag and polarons are left out, and whether the crystal can be so doped or so heated isn't calculated.", "The remaining notes are on the crystal's structure and ground state.", "The gap in r²SCAN is typically 20 to 30% too narrow, by our tests."], "caution": "The crystal's structure or ground state is in some doubt; see the notes after the results.", "values": {"net_doping_per_cm3": [1e+18, 1e+19, 1e+20, 1e+21], "seebeck_coefficient_microvolt_per_K": {"300 K": [-325, -144, -39, null], "600 K": [-414, -223, -75, null], "900 K": [-468, -273, -107, null]}, "seebeck_coefficient_with_scattering_by_density_of_states_microvolt_per_K": {"300 K": [-281, null, -22, null], "600 K": [-367, -179, -46, null], "900 K": [-418, -226, -70, null]}, "seebeck_coefficient_by_axis_microvolt_per_K": {"a": {"300 K": [null, -144, -39, null], "600 K": [-414, -223, -75, null], "900 K": [-468, -274, -108, null]}, "b": {"300 K": [-325, -144, -39, null], "600 K": [-414, -223, -75, null], "900 K": [-468, -273, -107, null]}, "c": {"300 K": [null, null, -39, null], "600 K": [-414, -223, -75, null], "900 K": [-468, -273, -107, null]}}, "conductivity_over_relaxation_time_1e18_per_ohm_m_s": {"300 K": [0.1, 1.0, 9.4, null], "600 K": [0.1, 1.0, 9.3, null], "900 K": [0.098, 0.97, 9.1, null]}, "conductivity_over_relaxation_time_by_axis_1e18_per_ohm_m_s": {"a": {"300 K": [null, 1.0, 9.6, null], "600 K": [0.1, 1.0, 9.5, null], "900 K": [0.099, 0.99, 9.3, null]}, "b": {"300 K": [0.1, 1.0, 9.4, null], "600 K": [0.1, 0.99, 9.3, null], "900 K": [0.098, 0.97, 9.1, null]}, "c": {"300 K": [0.1, 1.0, 9.2, null], "600 K": [0.099, 0.98, 9.1, null], "900 K": [0.096, 0.95, 8.9, null]}}, "fermi_level_above_the_conduction_band_bottom_eV": {"300 K": [-0.03, 0.05, 0.28, null], "600 K": [-0.12, 0.02, 0.27, null], "900 K": [-0.23, -0.04, 0.25, null]}, "conductivity_mass_in_electron_masses": {"300 K": [0.27, 0.28, 0.3, null], "600 K": [0.28, 0.28, 0.3, null], "900 K": [0.29, 0.29, 0.31, null]}, "seebeck_mass_in_electron_masses": {"300 K": [0.27, 0.27, 0.28, null], "600 K": [0.27, 0.27, 0.28, null], "900 K": [0.27, 0.27, 0.28, null]}, "highest_power_factor_over_relaxation_time_1e10_W_per_m_K2_s": {"300 K": null, "600 K": 6.0, "900 K": 11}, "doping_at_that_power_factor_per_cm3": {"300 K": null, "600 K": 4e+19, "900 K": 6e+19}, "seebeck_coefficient_at_that_power_factor_microvolt_per_K": {"300 K": null, "600 K": -131, "900 K": -135}, "gap_of_these_bands_eV": 4.28}, "structure": {"cell": {"a": 5.043, "b": 8.671, "c": 9.285}, "sites": [["Ga", "4a", 0.1788, 0.0319, 0], ["Ga", "4a", 0.1785, 0.3483, 0.2023], ["Ga", "4a", 0.1875, 0.6617, 0.013], ["Ga", "4a", 0.1922, 0.3493, 0.7907], ["O", "4a", 0.021, 0.1675, 0.1422], ["O", "4a", 0.0221, 0.4881, 0.637], ["O", "4a", 0.0272, 0.8247, 0.1306], ["O", "4a", 0.1509, 0.0019, 0.4075], ["O", "4a", 0.1508, 0.6708, 0.375], ["O", "4a", 0.1536, 0.3409, 0.4018]], "relaxed_in": "r²SCAN", "starting_structure": "a calculated one from the Materials Cloud three-dimensional crystals database, as copied in the data set Massive Atomic Diversity"}, "ground_state": {"method": "r²SCAN", "program": "dft", "energy_above_hull_meV_per_atom": 16, "magnetic_order": "none"}, "notes_on_the_results": {"notes": ["The bands are r²SCAN's, corrected by a fit to HSE06's own levels at 36 k-points. Near the edges the fit misses a point that is left out of it by about 4 meV, on average.", "The bands have a gap of 4.28 eV, against a gap of 3.16 eV in r²SCAN with spin–orbit coupling.", "Within 0.3 eV of their bottom, the conduction bands have minima at Γ (one valley).", "The sums count the calculated bands' states within 1.2 eV of the band edges, with BoltzTraP2's limit on the Fermi function's argument (fd._FD_XMAX) set to 60. For the second set, our script finds the mean squared velocity at each energy in bins of 0.005 meV, on up to eight randomly shifted k-meshes.", "BoltzTraP2 interpolated the bands from 260 k-points that symmetry leaves distinct, and misses further points near the edges by about 1 meV. The crystal's lattice planes lie up to 9.3 Å apart, so each k-point near a band edge was put on a line of 12 across the zone, at right angles to those planes. As a check, the sums were repeated with lines of half as many, and with a Fourier series that is smoother from one line to the next, each time with other random shifts. That changes the given tables of Seebeck coefficients and conductivities by 5% or less, with a coefficient's size taken as at least 86 μV/K and at most 500. Any that it changes by over 5%, or doesn't give, is null, as is an axis's coefficient wherever its conductivity is. So is any mass or power factor that rests on one, or itself changes by over 10%, or whose best doping isn't settled.", "A Seebeck coefficient is also null where the Fermi level would lie over 0.5 eV beyond the gap, which wasn't calculated.", "The remaining notes are on the crystal's structure and ground state.", "The crystal lies 16 meV per atom above another structure of this formula, a measured one (COD 2004987) in space group C2/m."]}, "run_times": {"this_property": ["r²SCAN+SOC single point with band energies, 6 runs (40 atoms, 24 k-points): from 27 s (bands at 6 k-points) to 3.6 min (bands at 24 k-points) on 16 vCPUs, summing to 9.9 min.", "Gaussian-process model of a hybrid's correction to the bands, 3 runs: 1 s each on 4 vCPUs (AMD EPYC), summing to 3 s.", "HSE06+SOC single point with band energies, 5 runs (40 atoms, 8 k-points, bands at 6 k-points, light settings): 4.8 to 6.3 min each on 32 vCPUs (Intel Xeon), summing to 28 min.", "r²SCAN+SOC single point with band energies, 4 runs (40 atoms, 24 k-points): from 1.7 min (bands at 46 k-points) to 7.2 min (bands at 45 k-points) on 16 vCPUs (Intel Xeon), summing to 16 min.", "BoltzTraP2, band interpolation and Boltzmann transport, 3 runs (40 atoms, 46 bands): from 36 s (182 irreducible k-points) to 37 s (260 irreducible k-points) on 4 vCPUs (AMD EPYC), summing to 1.8 min.", "BoltzTraP2, band interpolation and search for valleys (40 atoms, 46 bands, 83 irreducible k-points): 4 s on 4 vCPUs (AMD EPYC).", "Together these used 22 vCPU-hours."]}}